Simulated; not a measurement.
{"formula": "ScAl2CON", "space_group": "R-3m", "property": "large polarons", "method": {"name": "r²SCAN, by Fröhlich's model and Feynman's solution of it, from the band masses, the Born charges and the vibrations at Γ", "program": "dft", "known_error": "In our tests on six simple semiconductors and halides, the electrons' coupling lay within 20% of the value that follows from measurements in five (listed by Devreese, arXiv:cond-mat/0004497) and was half of it in CuCl (whose measured phonon we took from memory), and holes, edges of d or f bands and compounds of Pb, Bi or Po weren't tested."}, "notes": ["Masses are in electron masses, at the polar phonons' energy from each band edge, and α is the Fröhlich coupling. The model leaves out short-range forces, which can trap a carrier whatever its α.", "Here k is in the reciprocal vectors of the cell that is given."], "caution": "Some of these results are doubtful; see the notes after them.", "structure": {"cell": {"a": 3.226, "c": 44.404}, "sites": [["Sc", "3a", 0, 0, 0], ["Sc", "3b", 0, 0, 0.5], ["Al", "6c", 0, 0, 0.1172], ["Al", "6c", 0, 0, 0.2686], ["C", "6c", 0, 0, 0.1996], ["O", "6c", 0, 0, 0.3104], ["N", "6c", 0, 0, 0.0734]], "relaxed_in": "r²SCAN", "starting_structure": "a calculated one from the Materials Cloud three-dimensional crystals database, as copied in the data set Massive Atomic Diversity"}, "values": {"electron_frohlich_coupling": 1.66, "electron_polaron_binding_meV": 132, "electron_polaron_mass_m_e": 2.5, "hole_frohlich_coupling": null, "hole_polaron_binding_meV": null, "hole_polaron_mass_m_e": null, "mean_longitudinal_polar_phonon_meV": 78}, "ground_state": {"method": "r²SCAN", "program": "dft", "energy_above_hull_meV_per_atom": 24, "magnetic_order": "none"}, "notes_on_the_results": {"notes": ["ε∞ is 6.70 and ε₀ is 19.0, and 1/ε∞ − 1/ε₀, as a mean over directions, is 0.0966. The longitudinal polar modes that screen most lie between 33 and 103 meV. One mean stands for them only roughly.", "Electrons, at the zone-boundary point k = (0, 0.5, 1): the conductivity mass is 1.8, and α uses ⟨√m⟩² = 1.6. Summed over the polar modes, α is 1.66, and with a mean phonon of 78 meV the length √(ħ/2mω) is 5.6 Å. That is only a few atomic spacings, so the model's values are rough. The polaron is bound by 132 meV, and its mass is 2.5. With the band's anisotropy, the coupling adds to the polaron's mass, to first order, as α = 1.90 would in a round band. By direction and band, the masses run from about 0.78 to 3.9 or more, so one mass stands for them only roughly.", "Holes, at Γ: by our interpolation, one of their bands is flat, or curves the other way, in some direction, so no mass is given, and the model isn't applied.", "Each band within 0.12 eV of an edge is calculated out to 0.4 Å⁻¹ from it, and interpolated smoothly between the calculated directions. The conductivity mass is from the carriers' mean squared speed in those bands, by Boltzmann's weights. Their kT is set to two fifths of the phonons' energy, so that a parabolic band's current would be carried at that energy.", "For the coupling and the range of masses, a band is taken as a parabola in each direction, which understates α and the polaron's mass where it flattens further out. Where it doesn't reach the phonons' energy, the parabola is fitted where it comes nearest to that, and is rough. In the coupling, a split-off band counts by its Boltzmann factor at 300 K, or is left out if it's over 0.04 eV away and flat in some direction. A polaron's mass is the conductivity mass times the factor that Feynman's whole solution gives for the ellipsoid that best fits its band.", "With so narrow a calculated gap, ε∞ and a light band's mass can be far off, and the polarons' values with them.", "The remaining notes are on the crystal's structure and ground state.", "In r²SCAN, a gap as narrow as this crystal's is often half the real one, or less."]}, "run_times": {"this_property": ["r²SCAN DFPT Γ-point phonons, permittivity and Born charges with their ground state (12 atoms, 200 k-points, 675-point k-mesh for the density and further k-points of its own for the field's response): 36 s on 16 vCPUs (AMD EPYC).", "r²SCAN single point with band energies, 3 runs (12 atoms, 200 k-points): from 6 s (bands at 56 k-points) to 10 s (bands at 169 k-points) on 4 vCPUs, summing to 24 s.", "Together these used 11 vCPU-minutes."]}}